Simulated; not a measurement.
{"material": "amorphous Ta₅₆Ti₄₄ oxide", "family": "optical oxide films and glasses", "design": {"base": "Ta", "second": "Ti", "second_percent": 44, "third": null, "third_percent": 0, "fourth": null, "fourth_percent": 0}, "nominal_atomic_percent": {"O": 69.51, "Ta": 17.07, "Ti": 13.41}, "method": "One cell of this glass, which learned potentials quenched from the melt and DFT then relaxed. One cell's values scatter about the glass's. Springs kept the hot anions from pairing. So fast a quench leaves more disorder than a real glass has, and the composition may really crystallise or unmix. VASP then calculated the cells in r²SCAN+rVV10 at one k-point, without spin. A learned potential proposes how the ions follow a strain or a field, and directions in which it slides are pinned. That can leave one cell's modulus a fifth too high. The moduli are Voigt's averages, an upper bound. Neighbours are counted within 1.32 times the cation's usual distance to its three nearest anions, and their means are over the cations. The mean bond length averages each kind of bond's median. The formation energy is from the elements' crystals and molecules, with no correction. The electrons' responses are plain r²SCAN's. The spectrum is of independent electrons on a finer mesh, with the empty bands raised by HSE06's shift. Tauc's line is fitted where α is 30,000 to 200,000 per cm, and no gap is given where it ends well below the cells' lowest transitions. The index is at 633 nm, from ε∞ in a finite field, with that spectrum's dispersion.", "check_against_measurements": {"summary": "Against measurements on dense films and bulk glasses of oxides and oxynitrides, this method's mean error, and its root-mean-square error in a change, were: density 1% low and 5% (45 cases); Young's modulus 18% low and 21% (29 cases); index 1% high and 3% (34 cases); dielectric constant κ 3% low and 37% (76 cases); Tauc gap 13% low and 23% (31 cases, and 1 with no value). Over amorphous materials of all sorts, they were 1% high and 2% for 50 bond lengths, and 1% high and 13% for 53 coordination numbers. No formation energy or thermal conductivity was compared.", "properties": {"density": {"bar": "met", "least_change_taken_as_resolved": "12%"}, "Young's modulus": {"bar": "missed, with an error in a change of 21% (23% among films), against a bar of 11% and 64% for predicting no change", "least_change_taken_as_resolved": "26%"}, "refractive index": {"bar": "missed, with an error in a change of 4.1% among films, against a bar of 3.5% and 19% for predicting no change", "least_change_taken_as_resolved": "7%"}, "dielectric constant κ": {"bar": "missed, with an error in a change of 37% (45% among films), against a bar of 15% and 90% for predicting no change", "least_change_taken_as_resolved": "57%"}, "Tauc gap": {"bar": "missed, with an error in a change of 23%, against a bar of 9% and 39% for predicting no change", "least_change_taken_as_resolved": "26%"}, "mean bond length": {"bar": "missed, with an error in a change of 2.7% among films, against a bar of 2% and 22% for predicting no change", "least_change_taken_as_resolved": "4%"}, "mean coordination number": {"bar": "missed, with an error in a change of 13% (15% among films), against a bar of 10% and 69% for predicting no change", "least_change_taken_as_resolved": "17%"}}}, "atoms_in_the_cell": {"O": 68, "Ta": 16, "Ti": 14}, "density_g_per_cm3": 5.936, "youngs_modulus_gpa": 89.04, "mean_coordination": 5.433, "mean_bond_length_angstrom": 1.932, "formation_energy_ev_per_atom": -3.144, "static_dielectric_constant": 20.398, "refractive_index": 2.181, "tauc_gap_ev": 4.483, "bulk_modulus_gpa": 59.084, "shear_modulus_gpa": 35.649, "electronic_dielectric_constant": 4.531, "hse06_gap_between_levels_at_gamma_ev": 4.592, "failures": [], "structure_from_the_learned_potential": {"cubic_cell_side_angstrom": 10.952, "positions_angstrom": {"O": [[7.21, 9.571, 0.055], [5.067, 6.087, 10.919], [10.629, 1.461, 4.46], [10.305, 2.533, 6.849], [4.008, 4.528, 6.301], [6.022, 3.685, 8.178], [4.908, 8.406, 1.196], [4.29, 3.543, 1.429], [9.801, 5.73, 9.976], [8.204, 1.895, 4.521], [0.855, 6.702, 3.569], [10.094, 8.336, 2.176], [4.223, 0.922, 5.687], [1.56, 5.166, 6.295], [4.069, 2.301, 10.186], [7.463, 7.048, 1.197], [5.188, 6.006, 2.672], [9.971, 8.242, 8.545], [1.93, 7.869, 6.758], [5.329, 6.545, 7.05], [2.79, 8.09, 2.537], [1.377, 9.752, 1.429], [5.241, 0.73, 8.477], [2.507, 10.498, 7.678], [3.597, 10.794, 10.666], [1.474, 0.969, 9.786], [8.051, 1.197, 1.896], [5.645, 3.07, 5.501], [3.693, 6.801, 4.876], [9.128, 6.178, 3.436], [0.73, 9.454, 4.489], [4.621, 1.834, 3.139], [7.562, 7.633, 4.431], [9.524, 5.518, 7.329], [5.916, 1.181, 0.493], [2.421, 0.434, 3.804], [7.968, 7.46, 7.013], [10.209, 4.853, 5.088], [9.558, 3.631, 2.685], [5.89, 9.417, 6.566], [9.736, 0.275, 10.865], [6.188, 0.274, 4.258], [10.873, 5.529, 1.314], [8.358, 10.188, 5.609], [6.513, 3.825, 10.882], [2.041, 2.61, 5.133], [0.59, 4.305, 8.67], [2.124, 5.136, 10.81], [2.955, 2.324, 7.813], [6.631, 3.623, 2.762], [7.717, 9.727, 8.249], [7.815, 9.499, 2.815], [5.239, 8.979, 3.862], [2.713, 7.971, 10.599], [7.838, 1.316, 6.999], [5.255, 8.423, 9.27], [2.167, 1.691, 1.436], [1.28, 3.762, 3.078], [10.008, 7.818, 5.783], [7.593, 1.463, 9.634], [7.371, 5.1, 5.778], [3.266, 9.567, 5.227], [7.303, 7.046, 9.382], [3.221, 6.114, 8.47], [10.851, 1.156, 2.147], [4.08, 10.687, 2.12], [10.816, 2.907, 0.026], [10.516, 10.574, 6.811]], "Ta": [[1.348, 1.815, 3.356], [4.11, 1.548, 1.192], [0.302, 4.675, 10.583], [10.884, 5.074, 3.126], [3.164, 9.33, 0.892], [5.967, 2.518, 9.723], [0.84, 8.512, 2.938], [3.164, 0.732, 8.917], [8.798, 6.341, 5.397], [3.027, 6.311, 6.583], [6.235, 7.873, 10.884], [3.58, 2.598, 6.097], [9.428, 1.011, 6.016], [6.324, 2.262, 3.974], [7.855, 0.363, 0.21], [10.93, 4.305, 6.911]], "Ti": [[9.327, 1.951, 2.971], [8.404, 7.729, 2.584], [9.345, 9.028, 6.99], [6.252, 8.027, 7.761], [8.995, 6.758, 8.74], [5.867, 4.741, 6.702], [6.663, 10.902, 7.462], [7.025, 9.497, 4.394], [3.367, 6.316, 10.218], [4.244, 10.743, 4.102], [5.632, 4.651, 1.458], [1.807, 9.548, 6.144], [4.366, 7.437, 3.331], [0.371, 1.173, 0.259]]}}, "structure_relaxed_by_dft": {"cubic_cell_side_angstrom": 10.919, "positions_angstrom": {"O": [[7.137, 9.525, 0.02], [5.033, 6.06, 10.888], [10.59, 1.438, 4.483], [10.258, 2.504, 6.876], [3.997, 4.54, 6.219], [5.999, 3.67, 8.154], [4.875, 8.368, 1.187], [4.265, 3.545, 1.451], [9.707, 5.602, 9.935], [8.205, 1.955, 4.568], [0.861, 6.731, 3.555], [10.064, 8.331, 2.141], [4.208, 0.927, 5.697], [1.565, 5.232, 6.266], [4.057, 2.308, 10.177], [7.451, 7.013, 1.157], [5.198, 6.016, 2.663], [9.919, 8.161, 8.526], [1.961, 7.905, 6.779], [5.306, 6.525, 6.998], [2.764, 8.122, 2.527], [1.358, 9.786, 1.389], [5.235, 0.757, 8.476], [2.526, 10.534, 7.611], [3.606, 10.752, 10.606], [1.453, 0.945, 9.772], [7.944, 1.236, 1.987], [5.625, 3.043, 5.493], [3.683, 6.832, 4.831], [9.12, 6.147, 3.394], [0.707, 9.482, 4.485], [4.623, 1.825, 3.139], [7.575, 7.621, 4.381], [9.51, 5.473, 7.276], [5.879, 1.154, 0.511], [2.43, 0.503, 3.838], [7.948, 7.409, 6.959], [10.205, 4.816, 5.046], [9.58, 3.615, 2.656], [5.848, 9.379, 6.485], [9.674, 0.214, 0.032], [6.195, 0.287, 4.274], [10.882, 5.53, 1.273], [8.386, 10.132, 5.55], [6.494, 3.814, 10.865], [1.941, 2.632, 5.211], [0.61, 4.286, 8.63], [2.113, 5.023, 10.775], [2.98, 2.392, 7.818], [6.622, 3.656, 2.767], [7.635, 9.661, 8.181], [7.782, 9.49, 2.736], [5.26, 8.97, 3.814], [2.672, 7.895, 10.577], [7.784, 1.278, 6.997], [5.22, 8.401, 9.208], [2.144, 1.683, 1.457], [1.342, 3.787, 3.073], [10.015, 7.762, 5.764], [7.618, 1.463, 9.688], [7.339, 5.076, 5.714], [3.265, 9.526, 5.161], [7.249, 6.99, 9.319], [3.23, 6.057, 8.442], [10.813, 1.118, 2.201], [4.039, 10.653, 2.12], [10.767, 2.816, 0.059], [10.494, 10.52, 6.831]], "Ta": [[1.326, 1.857, 3.38], [4.077, 1.554, 1.204], [0.278, 4.577, 10.538], [10.884, 5.095, 3.088], [3.15, 9.293, 0.859], [5.972, 2.496, 9.694], [0.834, 8.547, 2.926], [3.144, 0.78, 8.905], [8.788, 6.298, 5.361], [3.056, 6.339, 6.555], [6.191, 7.814, 10.817], [3.556, 2.613, 6.077], [9.409, 0.997, 6.033], [6.34, 2.264, 3.958], [7.784, 0.339, 0.297], [0.018, 4.274, 6.858]], "Ti": [[9.293, 1.951, 2.993], [8.387, 7.705, 2.539], [9.33, 8.967, 6.961], [6.239, 8.02, 7.708], [8.954, 6.675, 8.706], [5.851, 4.717, 6.665], [6.579, 10.865, 7.4], [7.03, 9.475, 4.344], [3.322, 6.234, 10.193], [4.238, 10.734, 4.094], [5.621, 4.639, 1.461], [1.819, 9.56, 6.121], [4.366, 7.451, 3.288], [0.368, 1.073, 0.319]]}}, "run_times": ["melt and quench on the learned potential PET-MAD-S 1.6 (with VASP's single points, to correct its pressure), 6 runs (98 to 102 atoms): 7,390 to 12,454 s each on 4 vCPUs (AMD EPYC).", "r²SCAN+rVV10 relaxation in VASP, 6 runs (98 to 102 atoms): 874 to 1,801 s each on 16 vCPUs (AMD EPYC).", "r²SCAN response to a field in VASP, 4 runs (98 to 102 atoms): 1,545 to 3,071 s each on 16 vCPUs (AMD EPYC).", "r²SCAN+rVV10 force constants in VASP, 4 runs (98 to 102 atoms): 515 to 866 s each on 16 vCPUs (AMD EPYC).", "r²SCAN+rVV10 elastic constants in VASP, 6 runs (98 to 102 atoms): 950 to 1,437 s each on 16 vCPUs (AMD EPYC).", "HSE06 levels in VASP, 4 runs (98 to 102 atoms): 228 to 452 s each on 16 vCPUs (AMD EPYC, Intel Xeon).", "r²SCAN optical spectrum in VASP, 4 runs (98 to 102 atoms): 509 to 1,140 s each on 16 vCPUs (AMD EPYC, Intel Xeon).", "r²SCAN response to a field in VASP (again, by damped steps, as the Born charges had missed their sum rule) (98 atoms): 3,509 s on 16 vCPUs (AMD EPYC)."]}